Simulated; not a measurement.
{"formula": "RuS2", "space_group": "Pa-3", "property": "an insulator's quasiparticle gap, with spin–orbit coupling", "method": {"name": "G₀W₀ with spin–orbit coupling, starting from the crystal as relaxed in r²SCAN", "program": "dft", "run_in": "G₀W₀ with spin–orbit coupling", "as_run": ["G₀W₀ from r²SCAN, by the DFT code, on the structure that r²SCAN relaxed in the DFT code, with the screening's full dependence on frequency and without phonons. Each band edge is then moved as spin–orbit coupling moves it in r²SCAN."], "by_quantity": ["band gap, least direct gap: G₀W₀ from r²SCAN, plus r²SCAN's shift by spin–orbit coupling"], "in_general": "One step of many-body perturbation theory corrects the band edges, usually r²SCAN's. With elements beyond Ni, each then moves as spin–orbit coupling moves it in r²SCAN. Excitons and phonons are left out. On 23 heavy-atom crystals it missed measured gaps by 0.2 eV on average and 0.9 at worst, mostly too wide. Beyond those, CsF's was 0.8 too narrow. Those tests extrapolated the basis, where this calculation takes the DFT code's correction for it, and their errors needn't hold where compact d or f levels form a band edge. The DFT code calculates the quasiparticle levels, and r²SCAN's with and without the coupling. Our own scripts extrapolate the first in k-points, apply the DFT code's correction for the incomplete basis, interpolate them onto the crystal's denser bands, and add the coupling's effect.", "caveats": ["No parameter was fitted to measurement, but r²SCAN is G₀W₀'s usual start here because it came nearest to measured gaps in tests, which may have included this crystal."]}, "notes": ["G₀W₀ from r²SCAN, by the DFT code, on the structure that r²SCAN relaxed in the DFT code, with the screening's full dependence on frequency and without phonons. Each band edge is then moved as spin–orbit coupling moves it in r²SCAN."], "caution": "Some of these results are doubtful; see the notes after them.", "structure": {"cell": {"a": 5.632}, "sites": [["Ru", "4a", 0, 0, 0], ["S", "8c", 0.3878, 0.3878, 0.3878]], "relaxed_in": "r²SCAN", "starting_structure": "a measured one from the Crystallography Open Database"}, "values": {"band_gap_by_G₀W₀_plus_r²SCAN's_shift_by_spin–orbit_coupling_in_eV": 1.2, "least_direct_gap_by_G₀W₀_plus_r²SCAN's_shift_by_spin–orbit_coupling_in_eV": 1.41, "excess_of_the_least_direct_gap_over_the_band_gap_by_G₀W₀_plus_r²SCAN's_shift_by_spin–orbit_coupling_in_eV": 0.21}, "notes_on_the_results": {"notes": ["Band gap in G₀W₀, with spin–orbit coupling: 1.20 eV, indirect, from a point near k = (0.45, 0, 0) to Γ. The least direct gap is 1.41 eV, at Γ. Here k is in the reciprocal axes of the conventional cell. Without the coupling the band gap is 1.21 eV. The steps and the error that follow are of that gap.", "In r²SCAN, G₀W₀'s two edge states lie 0.87 eV apart. With bare exact exchange in place of r²SCAN's exchange and correlation they would lie 7.1 eV apart, so screening takes back 5.9 eV. The quasiparticles' weights Z are 0.74 at the top and 0.79 at the bottom.", "Convergence: 54 k-points, with the screening and the empty bands cut off at 100 eV, give an unconverged 0.80 eV between the final edge states. Extrapolating the mesh, from 32 and 54 points, changes that by +0.03 eV. The DFT code's own correction for the incomplete basis, taken from two further runs on that finer mesh, one without it and one with it and with the program's own choice of bands and screening cutoff, changes those states' separation by +0.38 eV. An edge lies between the mesh's points, where the correction is interpolated. The numerical error is about ±0.25 eV, mostly from the basis. That error's share from the basis isn't measured for this crystal, but is taken as 40% of the correction, and at least 0.25 eV.", "The compact d levels of Ru converge very slowly with the basis in GW, so where they form a band edge, the gap rests on the DFT code's correction for that basis, and may be off by a few tenths of an eV. But its accuracy isn't established for Ru, where the error may be larger."], "on_the_method": {"caveats": ["The compact d levels of Ru converge very slowly with the basis in GW, so where they form a band edge, the gap rests on the DFT code's correction for that basis, and may be off by a few tenths of an eV. But its accuracy isn't established for Ru, where the error may be larger.", "An edge lies between the mesh's points, where the correction is interpolated. The numerical error is about ±0.25 eV, mostly from the basis. That error's share from the basis isn't measured for this crystal, but is taken as 40% of the correction, and at least 0.25 eV."], "uncertainty_of_the_calculation": {"band gap": "0.25 eV"}}}, "run_times": {"this_calculation": ["G₀W₀@r²SCAN quasiparticle energies with their ground state, 2 runs (12 atoms, 462 bands, 100 eV screening cutoff): 1.9 min (32 k-points) and 3.0 min (54 k-points) on 4 vCPUs (AMD EPYC).", "G₀W₀@r²SCAN quasiparticle energies without the basis correction, with their ground state (12 atoms, 54 k-points, 462 bands, 100 eV screening cutoff): 26 s on 4 vCPUs (Intel Xeon).", "G₀W₀@r²SCAN quasiparticle energies with the basis correction, with their ground state (12 atoms, 54 k-points, 297 bands, 100 eV screening cutoff): 26 s on 4 vCPUs (Intel Xeon).", "r²SCAN single point with band energies, 2 runs (12 atoms, 128 k-points): 3 s (bands at 8 k-points) and 3 s (bands at 2 k-points) on 4 vCPUs (AMD EPYC).", "r²SCAN+SOC single point with band energies (12 atoms, 5×5×5 k-mesh, with a search for the band edges over many further k-points): 61 s on 16 vCPUs (AMD EPYC).", "Together these used 40 vCPU-minutes."]}}